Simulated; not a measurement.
{"formula": "Cu3Sn", "space_group": "P6_3/mmc", "property": "dilute substitutional solute", "of": {"solute": "Ru"}, "method": {"name": "r²SCAN supercell, relaxed in a fixed cell and corrected for its strain", "program": "dft", "known_error": "In pure non-magnetic metals, plain r²SCAN missed 22 measured heats of solution by 0.13 eV on average and up to 0.5, 32 changes of volume by 0.6 Å³ and up to 3.8, with transition metals' the worst, and 18 bindings with a vacancy by 0.07 eV and up to 0.2, and all three heats at saturation were 0.3 to 0.7 eV too high; no compound was checked."}, "notes": ["One atom of Ru took the place of one of Cu or Sn in a supercell of 48 atoms that repeats every 9.5 Å, and the atoms were relaxed in the fixed cell. Each of two unlike sites was calculated.", "The values leave out spin–orbit coupling.", "The remaining notes are on the crystal's structure and ground state.", "r²SCAN puts grey tin, the reference for Sn, about 0.1 eV per atom too far below white tin, the metal (against the real difference in Mehl et al., arXiv:2010.07168). So a metal's formation energy can be about 0.1 eV too high for each Sn atom, as our fit to measured intermetallics also finds, with a wide scatter. That changes its energy above the hull only where elemental Sn is a competing phase."], "values": {"replaces": "Cu", "heat_of_solution_from_its_element_eV": 0.36, "chemical_potential_of_the_replaced_atom_for_that_heat_from_its_element_eV": 0.0, "heat_of_solution_at_saturation_eV": 0.91, "change_of_volume_Å3_per_solute_atom": 1.9}, "structure": {"cell": {"a": 5.512, "c": 4.27}, "sites": [["Cu", "6h", 0.8446, 0.6892, 0.25], ["Sn", "2c", "1/3", "2/3", 0.25]], "relaxed_in": "r²SCAN", "starting_structure": "a calculated one from the Materials Project"}, "ground_state": {"method": "r²SCAN", "program": "dft", "energy_above_hull_meV_per_atom": 26, "magnetic_order": "none"}, "notes_on_the_results": {"notes": ["Its heat of solution on Cu is 0.36 eV, counted from hcp Ru (space group P6_3/mmc). By these energies the host lies above a mixture of other phases, and so can't grow in equilibrium. The conditions that those would set stand in for its growth, with a chemical potential, counted from the element at 0 K, of 0.00 eV for Cu. The heat would be 1.43 eV on Sn. At saturation the heat on Cu is 0.91 eV, with chemical potentials, counted from the elements at 0 K, of −0.55 eV for Ru and 0.00 eV for Cu, in equilibrium with elemental Cu, elemental Sn and solid Ru₃Sn₇ from the Materials Project. The higher the heat at saturation, the less dissolves. The host lies 26 meV per atom above its competing phases of other formulas, and is taken as level with them for the chemical potentials, which is a convention: setting them by the host and some of those phases could move a heat by many times that much.", "With the Ru on Cu, relaxing moves the nearest atoms: 8 Cu by 0.03 Å outwards on average; 4 Sn by 0.01 Å inwards on average. The Ru ends 0.16 Å off the site, and as nearest neighbours has 4 Sn at 2.64 to 2.73 Å and 8 Cu at 2.68 to 2.86 Å. By the cell's stress and the host's bulk modulus, each atom of Ru would swell the crystal by 1.9 Å³, or 13% of a mean atom's volume. The Ru has next to no moment.", "On Sn the Ru would change the volume by −6.9 Å³, has a moment of 0.84 μB, and has 12 Cu at 2.64 Å.", "No site between the atoms was calculated. Each cell was relaxed again after the Ru had been pushed 0.3 Å off its place, so that no symmetry could hold it. That gained no more than 0.02 eV. A lower form may still have been missed. Zero-point motion and the entropy of vibrations are left out."]}, "run_times": {"this_property": ["Choice of a supercell: 2 s on 16 vCPUs (Intel Xeon).", "r²SCAN single point, 3 runs (8 atoms, 1,296 k-points): 19 to 21 s each on 4 vCPUs (AMD EPYC), summing to 59 s.", "r²SCAN single point, 4 runs (48 atoms): from 78 s (3×3×3 k-mesh, spin-polarised) to 6.2 min (6×6×6 k-mesh, spin-polarised) on 16 vCPUs (AMD EPYC), summing to 14 min.", "r²SCAN relaxation in a fixed cell, 7 runs (48 atoms, 3×3×3 k-mesh): from 40 s (5 steps) to 4.1 min (spin-polarised, 5 steps) on 16 vCPUs (AMD EPYC), summing to 11 min.", "Together these used 6.6 vCPU-hours.", "Its runs, timed or not, include those on the perfect crystal, but not any shared ones behind its elements' energies and its competing phases."]}}